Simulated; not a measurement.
{"formula": "Sr2TbAlSe5", "space_group": "Cmc2_1", "property": "point defect", "of": {"defect": "N on Se's site", "site": ["Se", "4a", 0, 0.0423, 0.6505]}, "method": {"name": "r²SCAN+rVV10 supercell at one k-point, searched from several starting structures in PBEsol, corrected for its size, and set against HSE06's band edges", "program": "VASP 6.6.1, with our DFT code for the band edges and the permittivity, and pydefect 0.10.1 for the correction", "known_error": "Twenty-four acceptors' levels were 0.26 eV from measured ones on average, and mostly too deep; formation energies were 0.5 eV off for Schottky and Frenkel pairs, nearly all in halides, and a like calculation of neutral oxygen vacancies was 0.8 eV off."}, "notes": ["Charges from +1 to −1 were calculated, in a supercell of 54 atoms whose images lie 11.0 Å apart. There, at one mean-value k-point, away from Γ, VASP relaxed ten defect structures with PBEsol, and then, with r²SCAN+rVV10, the best at each charge that the defect held. A relaxation stops, often at its first step in the second functional, once it is predicted to gain under 4 meV more in the first or 8 meV in the second, and that gain is counted. One that runs out of steps may have up to 50 meV left. The size correction (after Kumagai and Oba) uses a static permittivity of 12.5 to 13.1 by axis. Of three sites it is on the one that is lowest at a charge of −1, by 1.19 and 1.67 eV in PBEsol. Its other charges were started only there, and on another site its levels may differ. Of the five sites that Se has, only three were calculated.", "Only the nearest neighbours are listed, so longer bonds may be left out.", "The remaining notes are on the crystal's structure and ground state.", "Tb is calculated as trivalent, with its 4f electrons held in the core, so their moment and levels are left out. Its PAW file is pslibrary's, regenerated with an added f projector that was set by agreement with VASP.", "The gap in r²SCAN+rVV10 is usually too narrow, but the 4f levels that are left out, above all Pr's and Tb's, can really lie inside a wide gap, and make the real one narrower still."], "caution": "Some of these results are doubtful; see the notes after them.", "structure": {"cell": {"a": 4.088, "b": 18.367, "c": 12.823}, "sites": [["Sr", "4a", 0, 0.1168, 0], ["Sr", "4a", 0, 0.1248, 0.3561], ["Tb", "4a", 0, 0.2064, 0.655], ["Al", "4a", 0, 0.4425, 0.2549], ["Se", "4a", 0, 0.0423, 0.6505], ["Se", "4a", 0, 0.2941, 0.0053], ["Se", "4a", 0, 0.3166, 0.3137], ["Se", "4a", 0, 0.356, 0.6761], ["Se", "4a", 0, 0.4975, 0.9148]], "relaxed_in": "r²SCAN+rVV10", "starting_structure": "a calculated one from the Alexandria database"}, "values": {"stable_charges": null, "transition_levels": null, "formation_energy_with_fermi_level_at_valence_band_top_eV": null, "formation_energy_with_fermi_level_in_mid_gap_eV": null}, "ground_state": {"method": "r²SCAN+rVV10", "program": "our DFT code", "energy_above_hull_meV_per_atom": 8, "magnetic_order_without_4f_moments": "none"}, "notes_on_the_results": {"notes": ["The band edges are HSE06's, by our DFT code, 2.5 eV apart. Aligned by the mean electrostatic potential, HSE06's valence-band top lies 0.30 eV below r²SCAN+rVV10's, and its conduction-band bottom 0.13 eV above r²SCAN+rVV10's, whose gap is 2.03 eV with the supercell's settings. The 4f electrons of Tb are held in the core, so any band edge, level or trapping that they would bring is left out. Unless it is said below, a deep level stays put while those edges move, so its depth changes by that edge's shift.", "The defect's levels aren't settled, since at a charge of +1 the whole cell rearranged. Started from the same rearrangement, the perfect supercell gains nothing that matters in PBEsol, so the rearrangement is the defect's own, and reaches too far for this cell.", "The study goes on without counting those runs of the defect, so none of the numbers below is settled. That leaves no calculated state at a charge of +1, though one there may be stable. It may lie far lower, so any formation energy below may be far too high, and any charge beyond those that were calculated is a guess. As the Fermi level rises through the gap, the defect's charge goes from 0 to −1. (0/−1) lies 0.44 eV above the valence-band top and 2.02 eV below the conduction-band bottom: its hole traps itself on a single N (one with 2 Al and 1 Tb neighbours). That comes from the closed shell's own orbital, counted from the band edge, which avoids the self-interaction that spreads such a carrier. This level moves with that edge, so HSE06's shift is no part of its depth.", "At a charge of −1, it has 2 Al at 1.82 Å and 1 Tb at 2.27 Å, where Se had 2 Al at 2.46 Å and 1 Tb at 3.01 Å, and lies 0.9 Å off the site. At a charge of 0 the defect has the trapped hole. 59% of its orbital is on one N, with 15% in all on two Se nearby. The N's 2 bonds to Al, of 1.82 Å, lengthen by 0.06 Å, and its bond to Tb, of 2.27 Å, lengthens by 0.15 Å.", "Formation energy, not settled: 2.46 eV with the Fermi level in mid-gap (3.25 eV at the valence-band top and 1.23 eV at the conduction-band bottom), under the conditions of growth that favour the defect most, with chemical potentials, counted from the elements at 0 K, of −1.03 eV for N and −0.28 eV for Se, in equilibrium with N₂ gas at 1000 K and 1 bar, solid SrSe from the Materials Project, solid SrAl₂Se₄ from the Materials Project and solid AlN from the Materials Project. These energies put the crystal 8 meV per atom above its competing phases of other formulas, which is within the functional's error, so it is taken as level with them, which narrows the chemical potentials' range or fixes them.", "At a charge of 0 the defect can capture an electron from the conduction-band bottom, which frees 2.02 eV. Its luminescence isn't settled, since its levels aren't, so these numbers are only for information. The atoms then move, by 3.0 amu^½ Å in mass-weighted distance, and give 0.51 eV to phonons, so the emission peaks at 1.51 eV. Of that relaxation, 0.17 eV is the correction for the cell's size, mostly for the ions' polarisation beyond it. The motion and its forces are only those within the cell. By the forces that set off that motion, the phonons' mean energy is 39 meV, and so the Huang–Rhys factor is 13. That makes the band 0.33 eV wide at half its height in the cold, and 0.42 eV at 300 K. The two states' parabolas cross 1.1 eV up, which is the classical barrier to capture without light. Any error in HSE06's gap passes into these energies.", "At a charge of +1 at least one starting structure didn't settle, or rearranged the whole cell, and is left out.", "These further numbers aren't settled. A state at a charge of +1 isn't counted, since the whole cell rearranged. If it is counted, then by r²SCAN+rVV10's own states, at +1, 0 and −1, without the trapped one, the uncounted state at a charge of +1 misses being stable by 1.30 eV."]}, "run_times": {"this_property": ["Our DFT code, r²SCAN single point, 2 runs (18 atoms): 32 s (20 k-points) and 84 s (80 k-points) on 4 vCPUs (Intel Xeon).", "Our DFT code, r²SCAN single point with band energies (18 atoms, 20 k-points, bands at 48 k-points): 29 s on 16 vCPUs (Intel Xeon).", "Our DFT code, r²SCAN single point with band energies, 2 runs (18 atoms): 26 s (20 k-points, bands at 9 k-points) and 61 s (81 k-points, bands at 4 k-points) on 4 vCPUs (Intel Xeon).", "Our DFT code, HSE06 single point (18 atoms, 20 k-points): 3.3 min on 16 vCPUs (Intel Xeon).", "Our DFT code, r²SCAN DFPT Γ-point phonons, permittivity and Born charges with their ground state (18 atoms, 40 k-points, 384-point k-mesh for the field's response in a reduced basis): 40 min on 16 vCPUs (Intel Xeon).", "pydefect, finite-size charge corrections, 13 runs: 2 to 4 s each on 4 vCPUs (AMD EPYC), summing to 32 s.", "Its runs, timed or not, include those on the perfect crystal, and any on an element, but not those behind its hull of competing phases."]}}